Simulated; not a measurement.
{"material": "amorphous Ge₃₁Sb₃₀Se₃₄S₅", "family": "selector and phase-change alloys", "design": {"base": "Se", "second": "Sb", "second_percent": 30, "third": "Ge", "third_percent": 31, "fourth": "S", "fourth_percent": 5}, "nominal_atomic_percent": {"Ge": 31.0, "S": 5.0, "Sb": 30.0, "Se": 34.0}, "method": "One cell of this glass, which learned potentials quenched from the melt and DFT then relaxed. One cell's values scatter about the glass's. The melts were cooled under a load, which was chosen to bring six trial glasses near their measured densities. So fast a quench leaves more disorder than a real glass has, and the composition may really crystallise or unmix. VASP then calculated the cells in r²SCAN+rVV10 at one k-point, without spin. A cell counts as relaxed if no force is over 0.15 eV/Å. A learned potential proposes how the ions follow a strain or a field, and directions in which it slides are pinned. That can leave one cell's modulus a fifth too high. The moduli are Voigt's averages, an upper bound. Neighbours are counted within 0.4 Å of the sum of their covalent radii but not across four-membered rings, and their means are over the atoms. The mean bond length averages each kind of bond's median. The formation energy is from the elements' crystals and molecules, whose runs had their own cutoff and k-meshes, with no correction. The electrons' responses are plain r²SCAN's. The spectrum is of independent electrons on a finer mesh, with the empty bands raised by HSE06's shift. Tauc's line is fitted where α is 100,000 to 400,000 per cm. The index is at 1550 nm, from that spectrum alone. The index leaves out the defects' absorption, below the Tauc gap or under 0.25 eV in r²SCAN. A nearly gapless cell's index can be a fifth from the others'.", "check_against_measurements": {"summary": "Against measurements on chalcogenide films and glasses, this method's mean error, and its root-mean-square error in a change, were: density 3% low and 4% (32 cases, and 1 with no value); Young's modulus 14% low and 20% (32 cases); index 7% high and 11% (18 cases); dielectric constant κ 4% high and 24% (8 cases, and 2 with no value); Tauc gap 22% low and 29% (27 cases). Over amorphous materials of all sorts, they were 1% high and 2% for 50 bond lengths, and 1% high and 13% for 53 coordination numbers. Between like materials the Tauc gap did no better than predicting no change. There were too few cases to judge dielectric constant κ. No formation energy or thermal conductivity was compared.", "properties": {"density": {"bar": "met", "least_change_taken_as_resolved": "10%"}, "Young's modulus": {"bar": "missed, with an error in a change of 20%, against a bar of 13% and 44% for predicting no change", "least_change_taken_as_resolved": "22%"}, "refractive index": {"bar": "missed, with an error in a change of 11%, against a bar of 3.5% and 22% for predicting no change", "least_change_taken_as_resolved": "13%"}, "mean bond length": {"bar": "missed, with an error in a change of 2.7% among films, against a bar of 2% and 22% for predicting no change", "least_change_taken_as_resolved": "4%"}, "mean coordination number": {"bar": "missed, with an error in a change of 13% (15% among films), against a bar of 10% and 69% for predicting no change", "least_change_taken_as_resolved": "17%"}}, "failed": {"Tauc gap, between like materials": "an error in a change of 29%, against a bar of 9% and 24% for predicting no change"}}, "atoms_in_the_cell": {"Ge": 31, "S": 5, "Sb": 30, "Se": 34}, "density_g_per_cm3": 5.188, "youngs_modulus_gpa": 36.164, "mean_coordination": 2.96, "mean_bond_length_angstrom": 2.579, "formation_energy_ev_per_atom": -0.063, "static_dielectric_constant": 23.95, "refractive_index": 4.255, "tauc_gap_ev": 0.587, "bulk_modulus_gpa": 23.779, "shear_modulus_gpa": 14.506, "electronic_dielectric_constant": 16.251, "hse06_gap_between_levels_at_gamma_ev": 0.742, "failures": [], "structure_from_the_learned_potential": {"cubic_cell_side_angstrom": 14.054, "positions_angstrom": {"Ge": [[9.78, 2.845, 12.375], [12.919, 13.865, 8.643], [7.48, 11.079, 11.357], [11.635, 13.121, 13.734], [9.966, 7.722, 1.844], [9.55, 10.124, 1.42], [5.867, 9.715, 3.343], [9.411, 12.279, 8.843], [9.815, 13.589, 3.239], [8.073, 10.746, 3.264], [4.811, 0.247, 10.515], [3.29, 5.884, 1.772], [8.728, 7.845, 12.52], [13.627, 7.3, 2.1], [0.978, 5.104, 1.779], [12.452, 2.591, 4.256], [13.793, 3.01, 7.471], [11.797, 1.318, 12.754], [12.504, 8.748, 3.78], [5.319, 9.726, 13.671], [7.238, 6.713, 9.025], [10.7, 3.455, 1.485], [4.187, 12.53, 1.183], [1.915, 5.356, 12.272], [6.589, 6.213, 5.763], [9.279, 10.231, 13.03], [8.743, 3.422, 4.415], [11.802, 10.651, 2.322], [2.032, 9.313, 3.508], [1.344, 7.916, 9.617], [4.944, 8.923, 8.748]], "S": [[7.671, 12.944, 3.531], [8.311, 5.802, 7.149], [3.463, 7.713, 10.187], [11.557, 4.564, 3.147], [10.429, 4.679, 13.634]], "Sb": [[7.194, 1.945, 7.565], [4.384, 1.566, 8.222], [7.582, 1.668, 13.302], [2.948, 10.264, 12.413], [11.882, 9.334, 9.697], [2.292, 11.836, 8.153], [1.677, 1.186, 1.371], [5.252, 4.098, 2.253], [9.326, 3.988, 9.984], [13.692, 11.834, 0.807], [4.312, 3.032, 4.815], [8.32, 6.125, 0.464], [0.863, 5.758, 5.188], [6.04, 11.785, 7.324], [3.323, 7.095, 4.233], [0.587, 8.006, 7.015], [3.772, 11.323, 3.548], [4.495, 11.552, 10.131], [5.998, 3.994, 12.783], [3.811, 2.114, 12.361], [0.185, 1.705, 11.724], [9.72, 6.852, 10.272], [10.339, 7.389, 4.506], [8.256, 13.388, 6.736], [7.38, 0.929, 10.522], [12.723, 3.326, 9.867], [9.066, 9.803, 5.542], [6.34, 8.858, 5.863], [0.13, 10.203, 5.228], [3.971, 13.454, 6.401]], "Se": [[0.361, 4.239, 13.695], [12.022, 3.988, 6.28], [9.164, 13.194, 11.082], [0.157, 6.419, 11.026], [0.284, 13.448, 10.484], [11.739, 11.79, 8.129], [1.758, 4.227, 7.091], [4.245, 0.774, 1.904], [11.465, 11.024, 12.395], [12.163, 7.623, 7.749], [0.667, 13.303, 2.775], [2.868, 3.871, 10.657], [11.402, 12.129, 4.189], [8.531, 2.74, 2.016], [2.716, 12.692, 13.382], [6.678, 1.891, 4.869], [1.211, 8.889, 1.311], [11.189, 1.324, 9.175], [0.072, 0.704, 6.782], [11.956, 7.466, 0.443], [3.515, 6.654, 13.508], [4.836, 4.866, 6.614], [0.362, 10.015, 10.175], [7.001, 5.68, 3.456], [10.227, 1.319, 4.8], [6.304, 11.86, 0.203], [9.563, 13.351, 0.859], [5.793, 8.194, 1.438], [3.202, 9.621, 7.006], [1.293, 3.177, 3.21], [12.34, 1.827, 1.034], [6.675, 4.318, 10.174], [6.441, 8.492, 11.874], [8.628, 10.077, 9.319]]}}, "structure_relaxed_by_dft": {"cubic_cell_side_angstrom": 14.096, "positions_angstrom": {"Ge": [[9.769, 2.799, 12.445], [12.935, 13.955, 8.693], [7.511, 11.078, 11.311], [11.708, 13.116, 13.778], [9.942, 7.711, 1.884], [9.535, 10.115, 1.443], [5.862, 9.824, 3.376], [9.588, 12.283, 8.903], [9.911, 13.664, 3.249], [8.094, 10.822, 3.307], [4.767, 0.138, 10.563], [3.297, 5.95, 1.848], [8.748, 7.869, 12.619], [13.675, 7.238, 2.097], [1.024, 5.054, 1.668], [12.531, 2.669, 4.32], [13.859, 3.095, 7.567], [11.863, 1.329, 12.827], [12.534, 8.753, 3.766], [5.305, 9.737, 13.714], [7.198, 6.738, 9.05], [10.743, 3.474, 1.535], [4.126, 12.541, 1.101], [2.04, 5.575, 12.099], [6.631, 6.317, 5.772], [9.286, 10.286, 13.069], [8.756, 3.447, 4.472], [11.801, 10.658, 2.311], [2.002, 9.359, 3.533], [1.325, 8.014, 9.549], [4.877, 8.982, 8.649]], "S": [[7.749, 13.039, 3.564], [8.377, 5.958, 7.201], [3.429, 7.496, 9.909], [11.601, 4.623, 3.186], [10.438, 4.675, 13.705]], "Sb": [[7.286, 1.872, 7.625], [4.449, 1.472, 8.244], [7.573, 1.568, 13.365], [2.908, 10.213, 12.405], [12.185, 8.752, 10.098], [2.352, 11.973, 8.064], [1.607, 1.128, 1.287], [5.196, 4.12, 2.4], [9.171, 3.968, 10.047], [13.757, 11.783, 0.806], [4.38, 3.092, 4.995], [8.339, 6.07, 0.472], [0.838, 5.762, 5.183], [6.063, 11.849, 7.295], [3.295, 7.155, 4.318], [0.397, 7.969, 6.995], [3.721, 11.412, 3.509], [4.522, 11.483, 10.094], [5.981, 3.878, 12.899], [3.73, 2.051, 12.336], [0.24, 1.743, 11.808], [9.645, 6.805, 10.37], [10.366, 7.408, 4.55], [8.381, 13.397, 6.803], [7.362, 0.85, 10.601], [12.797, 3.386, 9.974], [9.132, 9.834, 5.577], [6.369, 8.995, 5.934], [0.078, 10.206, 5.261], [4.027, 13.537, 6.273]], "Se": [[0.401, 4.407, 13.587], [12.098, 4.077, 6.338], [9.261, 13.232, 11.142], [13.938, 6.809, 10.951], [0.266, 13.534, 10.558], [11.874, 11.909, 8.136], [1.769, 4.335, 7.177], [4.187, 0.742, 1.811], [11.494, 11.047, 12.426], [12.007, 7.781, 7.661], [0.595, 13.316, 2.77], [3.036, 3.804, 10.586], [11.45, 12.144, 4.206], [8.586, 2.725, 2.078], [2.657, 12.653, 13.318], [6.69, 1.86, 4.931], [1.229, 8.884, 1.304], [11.255, 1.42, 9.247], [0.17, 0.796, 6.922], [11.947, 7.575, 0.471], [3.684, 6.588, 13.664], [4.906, 4.968, 6.729], [0.429, 10.164, 9.946], [7.001, 5.701, 3.457], [10.345, 1.352, 4.847], [6.261, 11.904, 0.196], [9.644, 13.411, 0.87], [5.884, 8.281, 1.478], [3.153, 9.676, 6.949], [1.43, 3.075, 3.072], [12.368, 1.837, 1.076], [6.536, 4.293, 10.286], [6.469, 8.538, 11.922], [8.8, 10.07, 9.365]]}}, "run_times": ["melt and quench on a learned NEP in LAMMPS, and an anneal on PET-MAD-S 1.6, 6 runs (100 atoms): 1,200 to 2,021 s each on 4 vCPUs (AMD EPYC).", "r²SCAN+rVV10 relaxation in VASP, 6 runs (100 atoms): 508 to 1,771 s each on 16 vCPUs (AMD EPYC, Intel Xeon).", "r²SCAN response to a field in VASP, 3 runs (100 atoms): 4,753 to 6,107 s each on 16 vCPUs (AMD EPYC).", "r²SCAN+rVV10 force constants in VASP, 3 runs (100 atoms): 435 to 838 s each on 16 vCPUs (AMD EPYC, Intel Xeon).", "r²SCAN+rVV10 elastic constants in VASP, 6 runs (100 atoms): 667 to 1,996 s each on 16 vCPUs (AMD EPYC, Intel Xeon).", "HSE06 levels in VASP, 4 runs (100 atoms): 141 to 198 s each on 16 vCPUs (AMD EPYC, Intel Xeon).", "r²SCAN optical spectrum in VASP, 4 runs (100 atoms): 393 to 597 s each on 16 vCPUs (AMD EPYC).", "r²SCAN response to a field in VASP, with no result: 115 s on 16 vCPUs (AMD EPYC)."]}